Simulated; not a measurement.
{"material": "Pnma TiB(210) on Fm-3m NdTe(100)", "family": "joints between two conductors", "design": {"substrate": "NdTe", "film": "TiB", "fit": 1}, "method": "One abrupt interface between two stoichiometric slabs in vacuum, at 0 K, with the film strained to the substrate. Indices are on the axes of each space group's standard setting. Each crystal was relaxed beforehand in r²SCAN+rVV10 in VASP. The learned potential PET-MAD ranked its faces and endings, and with D3 chose the arrangement, and but for magnetic metals and some other magnets set the film's thinning and inner displacements and each slab's far face, which DFT holds as they are. r²SCAN+rVV10 in our DFT code (PAW, 480 eV, dipole correction) relaxed up to 6 Å on each side of the interface, and the same atoms of each slab alone, for up to three pairs of endings. The values are those of the pair with the highest work of separation less the cost of its two cuts, which is the potential's less what the bare slabs gain in DFT.", "check_against_measurements": {"summary": "The works were compared with published values for 30 pairs. The 6 pairs of solid elements, whose values rest on estimated surface energies, were 0.27 J/m² off (root mean square), but the 24 of a metal on a carbide, nitride or boride, mostly measured as liquid drops and then raised by 28% (the median by which the solid metals' calculated surface energies exceed their liquids' measured surface tensions), were 1.3 J/m² too high on average, and their differences hardly beat predicting none (1.15 against 1.26 J/m²). The work functions of 41 faces, nearly all of elements, were 0.31 eV off, and 0.11 eV too low on average. Works between other compounds, and the distance, are unchecked. About a fifth of the library was added after this comparison: most of its magnets, ordered alloys and semimetals, every crystal of over 24 atoms, and those with Pr, Nd or a noble gas.", "properties": {"work of separation": {"bar": "missed, with an error in a change of 1.18 J/m², against a bar of 0.45 and 1.44 for predicting no change", "least_change_taken_as_resolved": "1.45 J/m²"}, "contact potential": {"bar": "missed, with an error in a change of 0.41 eV, against a bar of 0.30 and 0.82 for predicting no change", "least_change_taken_as_resolved": "0.45 eV"}}}, "warnings": ["The 4f electrons of Nd are held in the core, as for a trivalent atom, by pslibrary's PAW files with an added f projector that was set by agreement with VASP.", "Nothing tests how far the two crystals would react in time, or whether this interface could be grown. Other faces, endings or oxygen contents can give very different values."], "substrate": {"formula": "NdTe", "space_group": "Fm-3m", "lattice_lengths_A": [6.339, 6.339, 6.339], "face": "(100)", "cells_in_the_ending": 1, "outer_planes_before_relaxing": "NdTe, NdTe at 3.2 Å", "on_the_relaxed_bare_face": "each element's outermost atom lies at a depth of 0.0 Å for Te and 0.6 Å for Nd", "bare_work_function_eV": 3.09}, "film": {"formula": "TiB", "space_group": "Pnma", "lattice_lengths_A": [6.101, 3.047, 4.554], "face": "(210)", "cells_in_the_ending": 1, "outer_planes_before_relaxing": "Ti₂B₂, Ti₂B₂ at 0.7 Å, Ti₂B₂ at 2.2 Å, Ti₂B₂ at 2.9 Å", "on_the_relaxed_bare_face": "each element's outermost atom lies at a depth of 0.0 Å for B and 0.1 Å for Ti", "note": "The lattice lengths are the unstrained crystal's, and the bare levels the strained film's.", "bare_work_function_eV": 4.33}, "fit": "1 cell of TiB(210) on 2 of NdTe(100), with [001] along [011], in 40.2 Å² and 64 atoms; the film is strained by +4.0% and −1.6% in the plane and −0.1% along its normal", "values": {"work_of_separation_J_per_m2": 2.04, "shortest_distance_across_A": 2.69, "contact_potential_eV": 1.24}, "standard_errors": {}, "definitions": {"work_of_separation_J_per_m2": "The energy to part the interface into two relaxed slabs, with the film still strained.", "shortest_distance_across_A": "The shortest distance between an atom of the substrate and one of the film.", "contact_potential_eV": "The film's work function less the substrate's, on the bare faces that join."}, "search": ["the learned potential PET-MAD, with D3's dispersion, relaxed 32 placings, and has a work of separation of 2.14 J/m² for this one", "NdTe ends, before relaxing and in one cell of its face, in NdTe, NdTe at 3.2 Å", "TiB ends, before relaxing and in one cell of its face, in Ti₂B₂, Ti₂B₂ at 0.7 Å, Ti₂B₂ at 2.2 Å, Ti₂B₂ at 2.9 Å", "the potential has no spin, and was given La in place of Nd"], "other_endings": [], "bonding": "shortest distance across 2.69 Å (B–Nd, the film's atom first); contacts within 1.17 times their covalent radii and 0.7 Å of both atoms' shortest: B–Nd 10.0 per nm² at 2.69–3.02 Å, Ti–Te 5.0 per nm² at 3.01 Å, Ti–Nd 10.0 per nm² at 3.12–3.37 Å", "structure": {"cell_A": [[4.482, 0.0, 0.0], [0.0, 8.965, 0.0], [0.0, 0.0, 38.4]], "symbols": "Nd Te Nd Te Nd Te Nd Te Nd Te Nd Te Nd Te Nd Te B B Ti Ti Ti Ti B B B B Ti Ti Ti Ti B B B B Ti Ti Ti Ti B B B B Ti Ti Ti Ti B B B B Ti Ti Ti Ti B B B B Ti Ti Ti Ti B B", "substrate_atoms": 16, "positions_from_the_learned_potential_A": [[2.25, 2.24, 7.67], [0.0, 8.96, 7.21], [0.0, 8.96, 10.58], [2.24, 2.24, 10.76], [2.25, 2.25, 13.86], [0.01, 0.01, 14.0], [0.12, 0.12, 17.63], [2.28, 2.3, 17.01], [2.25, 6.72, 7.67], [0.0, 4.48, 7.21], [0.0, 4.48, 10.58], [2.24, 6.72, 10.76], [2.25, 6.73, 13.86], [0.01, 4.49, 14.0], [4.38, 4.6, 17.64], [2.22, 6.78, 17.01], [0.62, 3.32, 31.19], [3.88, 7.81, 31.18], [3.94, 1.24, 31.12], [0.55, 5.72, 31.12], [2.81, 3.94, 30.63], [1.68, 8.42, 30.63], [1.55, 1.94, 30.53], [2.95, 6.42, 30.53], [0.67, 1.06, 29.17], [3.83, 5.54, 29.17], [3.92, 7.99, 28.95], [0.58, 3.5, 28.95], [2.83, 1.75, 28.54], [1.67, 6.23, 28.54], [1.58, 8.66, 28.34], [2.92, 4.18, 28.34], [0.68, 7.81, 27.01], [3.82, 3.33, 27.01], [3.92, 5.77, 26.83], [0.58, 1.28, 26.83], [2.83, 8.5, 26.38], [1.67, 4.02, 26.38], [1.58, 6.45, 26.2], [2.92, 1.96, 26.2], [0.67, 5.58, 24.87], [3.83, 1.1, 24.87], [3.91, 3.54, 24.7], [0.58, 8.02, 24.7], [2.82, 6.27, 24.23], [1.68, 1.78, 24.23], [1.58, 4.22, 24.07], [2.92, 8.71, 24.07], [0.68, 3.37, 22.74], [3.82, 7.86, 22.74], [3.9, 1.32, 22.52], [0.59, 5.8, 22.52], [2.82, 4.06, 22.12], [1.67, 8.54, 22.12], [1.59, 2.01, 21.9], [2.91, 6.49, 21.9], [0.67, 1.13, 20.52], [3.83, 5.61, 20.52], [3.93, 8.08, 20.5], [0.57, 3.59, 20.51], [2.77, 1.88, 19.91], [1.73, 6.36, 19.91], [1.64, 8.75, 19.89], [2.85, 4.26, 19.89]], "relaxed_positions_A": [[2.25, 2.24, 7.67], [0.0, 8.96, 7.21], [0.0, 8.96, 10.58], [2.24, 2.24, 10.76], [2.25, 2.23, 13.8], [0.01, -0.01, 13.96], [0.17, 0.19, 17.64], [2.3, 2.35, 16.95], [2.25, 6.72, 7.67], [0.0, 4.48, 7.21], [0.0, 4.48, 10.58], [2.24, 6.72, 10.76], [2.24, 6.71, 13.8], [0.0, 4.47, 13.96], [4.32, 4.67, 17.64], [2.2, 6.83, 16.95], [0.62, 3.32, 31.17], [3.88, 7.8, 31.17], [3.94, 1.23, 31.1], [0.55, 5.71, 31.1], [2.81, 3.94, 30.62], [1.68, 8.42, 30.62], [1.54, 1.94, 30.51], [2.95, 6.42, 30.51], [0.67, 1.06, 29.15], [3.82, 5.54, 29.15], [3.92, 7.98, 28.93], [0.58, 3.5, 28.93], [2.83, 1.74, 28.52], [1.67, 6.23, 28.52], [1.58, 8.66, 28.32], [2.91, 4.17, 28.32], [0.68, 7.81, 26.99], [3.82, 3.32, 26.99], [3.91, 5.76, 26.81], [0.58, 1.28, 26.81], [2.83, 8.49, 26.37], [1.67, 4.01, 26.37], [1.58, 6.44, 26.18], [2.91, 1.96, 26.19], [0.67, 5.58, 24.85], [3.82, 1.1, 24.85], [3.91, 3.54, 24.68], [0.58, 8.03, 24.68], [2.82, 6.27, 24.21], [1.67, 1.79, 24.21], [1.58, 4.22, 24.04], [2.91, 8.7, 24.04], [0.67, 3.37, 22.71], [3.82, 7.85, 22.71], [3.91, 1.3, 22.49], [0.59, 5.79, 22.49], [2.83, 4.03, 22.09], [1.67, 8.52, 22.09], [1.59, 1.99, 21.88], [2.91, 6.47, 21.88], [0.65, 1.12, 20.46], [3.84, 5.6, 20.46], [3.92, 8.06, 20.47], [0.58, 3.58, 20.47], [2.79, 1.87, 19.88], [1.7, 6.36, 19.88], [1.63, 8.73, 19.86], [2.86, 4.24, 19.86]], "largest_force_eV_per_A": 0.054}, "run_times": ["structure search with the learned potential PET-MAD and D3 (64 atoms): 137 s on 16 vCPUs (Intel Xeon).", "r²SCAN+rVV10 relaxation of a slab in our DFT code, 3 runs (16 to 64 atoms): 24 to 77 s each on 16 vCPUs (AMD EPYC).", "r²SCAN+rVV10 single point of a slab in our DFT code, 3 runs (16 to 64 atoms): 12 to 81 s each on 16 vCPUs (AMD EPYC)."]}